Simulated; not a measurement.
{"formula": "Hf3O3N2", "space_group": "Cmcm", "property": "point defect", "of": {"defect": "interstitial Hf"}, "method": {"name": "HSE06 supercell at one k-point, with the atoms held where r²SCAN left them after a search in PBEsol, and corrected for its size", "program": "VASP 6.6.1, with our DFT code for the band gap and the permittivities, and pydefect 0.10.1 for the correction"}, "notes": ["Charges from +4 to 0 were calculated, in a supercell of 80 atoms whose images lie 10.5 Å apart. There, at one mean-value k-point, away from Γ, VASP relaxed twelve defect structures with PBEsol, and then, with r²SCAN, the best at each charge that the defect held. A relaxation stops, often at its first step in the second functional, once it is predicted to gain under 4 meV more in the first or 8 meV in the second, and that gain is counted. One that runs out of steps may have up to 50 meV left. The size correction (after Kumagai and Oba) uses a static permittivity of 12 to 22 by axis.", "Each charge's spin was chosen at a k-point that splits degenerate levels, and in PBEsol unless another came close there, so a higher one may be the true one. Only its likeliest places were calculated, so a lower one may have been missed. Only the nearest neighbours are listed, so longer bonds may be left out.", "The remaining notes are on the crystal's structure and ground state.", "The gap in r²SCAN is typically 20 to 30% too narrow, by our tests."], "caution": "Some of these results are doubtful; see the notes after them.", "structure": {"cell": {"a": 4.031, "b": 10.51, "c": 10.535}, "sites": [["Hf", "4c", 0, 0.1918, 0.25], ["Hf", "8f", 0, 0.1438, 0.5571], ["O", "4c", 0, 0.7519, 0.25], ["O", "8f", 0, 0.0436, 0.116], ["N", "8f", 0, 0.3008, 0.0789]], "relaxed_in": "r²SCAN", "starting_structure": "a calculated one from the Materials Project"}, "values": {"host_band_gap_eV": 4.58, "stable_charges": [4, 3, 2, 1, 0], "further_charges_may_be_stable": true, "transition_levels": [{"charges": "+4/+3", "above_valence_band_eV": 2.75, "below_conduction_band_eV": 1.82}, {"charges": "+3/+2", "above_valence_band_eV": 3.0, "below_conduction_band_eV": 1.57}, {"charges": "+2/+1", "above_valence_band_eV": 3.17, "below_conduction_band_eV": 1.41}, {"charges": "+1/0", "above_valence_band_eV": 3.45, "below_conduction_band_eV": 1.13}]}, "ground_state": {"method": "r²SCAN", "program": "our DFT code", "energy_above_hull_meV_per_atom": 25, "magnetic_order": "none"}, "notes_on_the_results": {"notes": ["VASP then ran HSE06 on five of the defect's structures and on the perfect cell, with the atoms held. Those are the states that were stable in r²SCAN or might become so, with any other spin that lay lowest in PBEsol but that neither of the two could hold, and the hybrid hasn't tested any other charge. The valence-band top is the perfect cell's highest level, moved by r²SCAN's step from its k-point to the true top, and the gap of 4.6 eV is HSE06's by our DFT code. These values leave out spin–orbit coupling, which hardly changes the ground state's gap.", "As the Fermi level rises through the gap, the defect's charge goes from +4 to +3, then +2, then +1, then 0. (+4/+3) lies 2.75 eV above the valence-band top and 1.82 eV below the conduction-band bottom. (+3/+2) lies 3.00 eV above the valence-band top and 1.57 eV below the conduction-band bottom. (+2/+1) lies 3.17 eV above the valence-band top and 1.41 eV below the conduction-band bottom. (+1/0) lies 3.45 eV above the valence-band top and 1.13 eV below the conduction-band bottom. No negative state was found to be stable in the gap.", "Counting from the valence-band top, the study from r²SCAN's energies, in the same gap, has (+4/+3) at 2.73 eV; (+3/+2) at 2.94 eV; (+2/+1) at 3.06 eV; (+1/0) at 3.35 eV.", "At a charge of +4, it has 2 N at 2.18 Å and 4 O at 2.19 Å. At a charge of +3, with one unpaired electron and 58% of the atoms' spin on one Hf, it has 5 O at 2.23 to 2.45 Å and 2 N at 2.37 Å. At a charge of +2, it has 5 O at 2.26 to 2.43 Å and 2 N at 2.45 Å. At a charge of +1, with one unpaired electron and 51% of the atoms' spin on one Hf, it has 4 O at 2.26 Å and 2 N at 2.48 Å. At a charge of 0, it has 4 O at 2.28 Å and 2 N at 2.50 Å.", "Where Hf has a partly filled d or f shell, its levels are less sure, since its structures and spins come from semilocal functionals, and a hybrid too can misplace such a shell. No run was made at a negative charge, since the search stops where PBEsol shows no level of the defect's own for more electrons, so such a state isn't ruled out.", "The charge +2 is stable by only 0.08 eV, which is within this method's error, so it may not be stable at all. HSE06 often makes so wide a gap too narrow, by a few tenths of an eV or, in the widest, by over 2 eV, so levels may lie further from one edge or both than is given, and one just inside the true gap may be missed.", "The remaining notes are on the crystal's structure and ground state.", "The crystal lies 25 meV per atom above another structure of this formula, one from our own calculations in space group Cmc2_1."], "on_the_method": {"known_error": "This sort of defect wasn't checked systematically, but donors' levels deeper than 0.1 eV were 0.3 eV from measured ones on average, and anion vacancies' 0.5 eV."}}, "run_times": {"this_property": ["Our DFT code, r²SCAN single point (16 atoms, 48 k-points): 7 s on 4 vCPUs (Intel Xeon).", "Our DFT code, HSE06 single point with band energies (16 atoms, 24 k-points, bands at 3 k-points): 56 s on 16 vCPUs (Intel Xeon).", "Our DFT code, r²SCAN single point with band energies (16 atoms, 96 k-points, bands at 4 k-points): 12 s on 4 vCPUs (Intel Xeon 6975P-C).", "Our DFT code, r²SCAN DFPT Γ-point phonons, permittivity and Born charges with their ground state (16 atoms, 48 k-points, further k-points of its own for the field's response): 60 s on 16 vCPUs (AMD EPYC).", "pydefect, finite-size charge corrections, 18 runs: 1 to 2 s each on 4 vCPUs (AMD EPYC), summing to 35 s.", "Its runs, timed or not, include those on the perfect crystal, and the semilocal search for the defect's structures."]}}